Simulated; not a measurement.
{"subject": "A step of wet etching: the Si–N bond of SiF₃–N(CH₃)₂, attacked in water by water, helped by H₃PO₄, with 3 further water molecules", "context": "The cluster is a free molecule that stands for one site of SiCN, with no lattice to hold it. The etchant is met in hot phosphoric acid. Clusters and etchants are crossed systematically, so this needn't be a workable etch, and one step's rate isn't a film's etch rate.", "cluster_smiles": "C[N:2](C)[Si:1](F)(F)F", "etchant_smiles": "[OH2:3].OP(O)(O)=O", "numbered_atoms": "1 is the centre, 2 leaves it, and 3 or an atom like it attacks. Protons on N, O, S and halogens are free to move, so the names are of the starting forms.", "total_charge": 0, "method": {"search": "A learned potential (OrbMol-v2), with a correction for the solvent that we fitted to DFT, searched at random for the complexes, intermediates and saddles, with protons passing directly or by way of the other molecules. It kept only paths on which the named etchant breaks the named bond, though a water may bind the centre too, and which leave the cluster's other bonds whole. So an attack by another of the molecules, on another bond or on a capping group may be faster. Most of that search ran on a quicker network that we taught to copy the potential, which then refined the lowest. All structures are closed shells, so no path by way of radicals, or of the solid's own electrons and holes, was searched.", "structures_and_vibrations": "B3LYP-D4 in PySCF, in a C-PCM continuum of water with SMD's radii (but at least 2 Å for metals), then converged the lowest candidates, followed each saddle downhill to both its ends by relaxations in short steps, and gave the vibrations, by differences of its forces. Its basis is def2-SVP on H to F, and def2-TZVP on heavier atoms without the main groups' f functions, with diffuse functions on N, chalcogens and halogens. Every structure, vibration and energy here is from DFT or beyond. ", "energies": "Final energies are single points by PySCF, in the def2-TZVPD basis with density fitting, in SMD's continuum of water at 25 °C, with SMD18's radii for Br and I and at least 2 Å for each metal. Elements past Kr have def2's scalar-relativistic core potentials, and there is no other relativity, no spin–orbit coupling and no counterpoise correction. The second continuum is C-PCM, with 1.2 times the van der Waals radii (1.32 Å for H, and at least 2.4 Å for metals) and no surface tensions. The values in a vacuum are on the same structures. There most ions with two or more negative charges don't bind their last electrons, which only the basis holds in. CCSD(T) is a composite estimate of its basis limit in a vacuum, with ωB97M-V's solvation energy added: Hartree–Fock in quadruple zeta, MP2's correlation extrapolated from triple and quadruple zeta (both by PySCF), and Psi4's DLPNO-CCSD(T) less its local MP2 in triple zeta, with its normal cut-offs, but for a tight one on pairs and looser ones on triples. The bases are jun-cc-pV(n+d)Z for H, B to F and Al to Cl, cc-pwCVnZ for the d block, and aug-cc-pwCVnZ less its highest diffuse shell for the heavier p block, with core potentials from Cu on. The d block's outer cores and the heavier p block's d shells are correlated, and other cores are frozen. On 14 small reactions of ours, the local approximation was 0.014 eV (0.6% of their mean size) from canonical CCSD(T) on average, and at most 0.04 eV (3%), and bound every complex a little too weakly.", "charges_and_bond_orders": "Charges, Wiberg's bond orders (both in intrinsic atomic orbitals) and frontier levels are ωB97M-V's in SMD. Atoms are numbered by their lines in that point's own structure, and angles are in degrees.", "free_energies": "A free energy adds to each method's energy the zero-point and thermal terms of a rigid rotor and harmonic oscillator, with Grimme's free-rotor entropy for soft modes, at 1 mol/L. Each state is the lowest arrangement that was found for it, with no symmetry number or entropy of conformers, so values are for one bond. Changes of conformer and of hydrogen bonds, the moves of protons away from an intermediate's centre or within the reactants' and products' complexes, and a metal's uptake of water are all taken to be fast.", "barriers_and_rates": "The barrier is the largest rise in free energy along the path, from the separate reactants, their complex, or any intermediate that is reached before that rise's top. B3LYP-D4, with estimated thermal terms, judges which minima off the path are so reached. But where such a minimum seemed deep enough to raise the barrier, and its way in lay within about 30 kJ/mol of that top, ωB97M-V at 25 °C settles it for all methods. Every method's barrier is along the path that is lowest by ωB97M-V, which needn't be its own lowest. Rates are Eyring's, with no tunnelling or recrossing. The continuum is that of pure water at 25 °C at every temperature, which is a rough stand-in for a hot or concentrated bath, and its own entropy is counted in the energy. Bringing molecules together costs a gas's entropy here, so a barrier from the separate reactants probably grows too fast with temperature, by roughly 15 kJ/mol in 100 K, and these rates give no reliable activation energy."}, "known_errors": "These calculations missed their check against measurements, in every method. On 31 measured rates of molecules in water, ωB97M-V's barriers are 13 kJ/mol (17%) off on average, which is over a hundredfold in rate. It orders 49 of 53 clearly different pairs of molecules' rates rightly, but its differences are about as far off as the measured ones are large. Against 19 etch rates of Si, Ge and their compounds, each taken as one site's barrier, it's 27 kJ/mol (30%) off, and orders only 16 of 21 clear pairs rightly, so it doesn't predict selectivities. Its 22 activation energies are 30 kJ/mol (51%) too low on average. No molecule tested an oxidation, fluoride's attack on Si, or any bond of Si or Ge but Si–O, and nothing tested HfO₂, ZrO₂, a low-k film or any III–V compound but AlN. For Si–N bonds, ωB97M-V's barriers are 38 kJ/mol (40%) too low on average against six etch rates of silicon nitride, and they wrongly make it faster than silica in dilute HF. Water's own path also runs in such a bath, so a barrier above water's doesn't mean that this etchant slows the step. In our own tests, three new searches in place of the one, with an earlier and less thorough way of following them up, moved 102 barriers by 4 kJ/mol (6%) on average, 13 of them by over 10, and by at most 26. Converging and vibrating the structures again in a triple-zeta basis on every atom moved 21 smaller cases' barriers by 1.2 kJ/mol (1.4%) on average, and by at most 4. The forces leave out the grid's response. Adding it, on a finer grid, moved 34 structures' free energies by 0.3 kJ/mol on average (0.4% of a typical barrier), and by at most 3.", "separate_reactants": {"about": "The zero of every level is the cluster alone at 1 mol/L, and the etchant together with its waters at 1 mol/L, each in the continuum.", "cluster": {"centre": "Si4", "centre's_charge": 2.07, "centre's_neighbours": [{"atoms": "Si4–N2", "group": "N(C)(C), which leaves", "length_ang": 1.66, "bond_order": 0.86, "charge": -0.74, "hydrogen_bonds_accepted": 0}, {"atoms": "Si4–F5", "group": "F", "length_ang": 1.602, "bond_order": 0.64, "charge": -0.58, "hydrogen_bonds_accepted": 0, "angle_from_the_leaving_atom": 117}, {"atoms": "Si4–F6", "group": "F", "length_ang": 1.594, "bond_order": 0.65, "charge": -0.57, "hydrogen_bonds_accepted": 0, "angle_from_the_leaving_atom": 112}, {"atoms": "Si4–F7", "group": "F", "length_ang": 1.594, "bond_order": 0.65, "charge": -0.57, "hydrogen_bonds_accepted": 0, "angle_from_the_leaving_atom": 112}], "highest_filled_eV": -9.391, "lowest_empty_eV": 0.84}, "etchant_with_its_waters": {"molecules": "H₃PO₄ + 4 H₂O", "highest_filled_eV": -11.133}}, "mechanism": "associative: the centre takes a new group, and the bond breaks afterwards", "lowest_path_found": [{"point": "the reactants' complex", "molecules": "SiC₂H₆NF₃ + H₃PO₄ + 4 H₂O", "free_energy_at_25_C_kJ_per_mol": {"ωB97M-V": 25.4, "PBE0-D3(BJ)": 22.2, "r²SCAN-D4": 16.8, "LC-ωPBE-D3(BJ)": 24.7, "ωB97M-V in C-PCM": 28.3}, "energy_without_thermal_terms_by_ωB97M-V_kJ_per_mol": -31.0, "centre": "Si4", "centre's_charge": 2.08, "centre's_neighbours": [{"atoms": "Si4–N2", "group": "N(C)(C), which leaves", "length_ang": 1.693, "bond_order": 0.78, "charge": -0.72, "hydrogen_bonds_accepted": 1}, {"atoms": "Si4–F5", "group": "F", "length_ang": 1.594, "bond_order": 0.66, "charge": -0.57, "hydrogen_bonds_accepted": 0, "angle_from_the_leaving_atom": 114}, {"atoms": "Si4–F6", "group": "F", "length_ang": 1.583, "bond_order": 0.67, "charge": -0.56, "hydrogen_bonds_accepted": 0, "angle_from_the_leaving_atom": 112}, {"atoms": "Si4–F7", "group": "F", "length_ang": 1.587, "bond_order": 0.67, "charge": -0.56, "hydrogen_bonds_accepted": 0, "angle_from_the_leaving_atom": 111}]}, {"point": "saddle 1", "what": "Between the two ends of its descents, Si4–O12 forms and H26 moves from O11 to N2.", "unstable_mode_per_cm": "880i", "that_mode_mostly_changes": ["N2–H26", "O11–H26"], "free_energy_at_25_C_kJ_per_mol": {"ωB97M-V": 33.1, "PBE0-D3(BJ)": 29.4, "r²SCAN-D4": 17.7, "LC-ωPBE-D3(BJ)": 31.6, "ωB97M-V in C-PCM": 37.5}, "energy_without_thermal_terms_by_ωB97M-V_kJ_per_mol": -16.9, "centre": "Si4", "centre's_charge": 2.08, "centre's_neighbours": [{"atoms": "Si4–N2", "group": "N(C)(C), which leaves", "length_ang": 1.745, "bond_order": 0.68, "charge": -0.63, "hydrogen_bonds_accepted": 1}, {"atoms": "Si4–F5", "group": "F", "length_ang": 1.577, "bond_order": 0.69, "charge": -0.55, "hydrogen_bonds_accepted": 0, "angle_from_the_leaving_atom": 115}, {"atoms": "Si4–F6", "group": "F", "length_ang": 1.579, "bond_order": 0.68, "charge": -0.55, "hydrogen_bonds_accepted": 0, "angle_from_the_leaving_atom": 112}, {"atoms": "Si4–F7", "group": "F", "length_ang": 1.593, "bond_order": 0.66, "charge": -0.56, "hydrogen_bonds_accepted": 0, "angle_from_the_leaving_atom": 108}, {"atoms": "Si4–O12", "group": "O(P)", "length_ang": 2.836, "bond_order": 0.07, "charge": -1.02, "hydrogen_bonds_accepted": 2, "angle_from_the_leaving_atom": 79}], "other_changing_bonds": [{"atoms": "N2–H26", "length_ang": 1.279, "bond_order": 0.41}, {"atoms": "O11–H26", "length_ang": 1.222, "bond_order": 0.41}]}, {"point": "intermediate 1", "what": "an adduct", "molecules": "SiC₂H₉PNO₄F₃ + 4 H₂O", "free_energy_at_25_C_kJ_per_mol": {"ωB97M-V": -50.4, "PBE0-D3(BJ)": -47.0, "r²SCAN-D4": -53.6, "LC-ωPBE-D3(BJ)": -50.5, "ωB97M-V in C-PCM": -46.4}, "energy_without_thermal_terms_by_ωB97M-V_kJ_per_mol": -126.1, "centre": "Si4", "centre's_charge": 2.01, "centre's_neighbours": [{"atoms": "Si4–N2", "group": "NH(C)(C), which leaves", "length_ang": 1.941, "bond_order": 0.46, "charge": -0.49, "hydrogen_bonds_accepted": 0}, {"atoms": "Si4–F5", "group": "F", "length_ang": 1.633, "bond_order": 0.59, "charge": -0.58, "hydrogen_bonds_accepted": 1, "angle_from_the_leaving_atom": 88}, {"atoms": "Si4–F6", "group": "F", "length_ang": 1.665, "bond_order": 0.57, "charge": -0.62, "hydrogen_bonds_accepted": 0, "angle_from_the_leaving_atom": 178}, {"atoms": "Si4–F7", "group": "F", "length_ang": 1.625, "bond_order": 0.61, "charge": -0.59, "hydrogen_bonds_accepted": 0, "angle_from_the_leaving_atom": 88}, {"atoms": "Si4–O11", "group": "O(P)", "length_ang": 1.657, "bond_order": 0.65, "charge": -0.98, "hydrogen_bonds_accepted": 0, "angle_from_the_leaving_atom": 87}]}, {"point": "saddle 2", "what": "Between the two ends of its descents, Si4–O14 forms.", "unstable_mode_per_cm": "65i", "that_mode_mostly_changes": ["Si4–O14"], "free_energy_at_25_C_kJ_per_mol": {"ωB97M-V": -22.6, "PBE0-D3(BJ)": -14.2, "r²SCAN-D4": -24.1, "LC-ωPBE-D3(BJ)": -21.1, "ωB97M-V in C-PCM": -19.2}, "energy_without_thermal_terms_by_ωB97M-V_kJ_per_mol": -99.5, "centre": "Si4", "centre's_charge": 1.99, "centre's_neighbours": [{"atoms": "Si4–N2", "group": "NH(C)(C), which leaves", "length_ang": 1.955, "bond_order": 0.47, "charge": -0.49, "hydrogen_bonds_accepted": 0}, {"atoms": "Si4–F5", "group": "F", "length_ang": 1.631, "bond_order": 0.6, "charge": -0.59, "hydrogen_bonds_accepted": 0, "angle_from_the_leaving_atom": 89}, {"atoms": "Si4–F6", "group": "F", "length_ang": 1.617, "bond_order": 0.6, "charge": -0.59, "hydrogen_bonds_accepted": 0, "angle_from_the_leaving_atom": 94}, {"atoms": "Si4–F7", "group": "F", "length_ang": 1.664, "bond_order": 0.57, "charge": -0.62, "hydrogen_bonds_accepted": 0, "angle_from_the_leaving_atom": 168}, {"atoms": "Si4–O12", "group": "O(P)", "length_ang": 1.683, "bond_order": 0.61, "charge": -0.98, "hydrogen_bonds_accepted": 0, "angle_from_the_leaving_atom": 84}, {"atoms": "Si4–O14", "group": "OH₂", "length_ang": 2.929, "bond_order": 0.05, "charge": -0.73, "hydrogen_bonds_accepted": 1, "angle_from_the_leaving_atom": 84}]}, {"point": "intermediate 2", "what": "an adduct", "molecules": "SiC₂H₁₁PNO₅F₃ + 3 H₂O", "free_energy_at_25_C_kJ_per_mol": {"ωB97M-V": -68.5, "PBE0-D3(BJ)": -57.8, "r²SCAN-D4": -70.6, "LC-ωPBE-D3(BJ)": -69.8, "ωB97M-V in C-PCM": -61.9}, "energy_without_thermal_terms_by_ωB97M-V_kJ_per_mol": -153.4, "centre": "Si4", "centre's_charge": 1.93, "centre's_neighbours": [{"atoms": "Si4–N2", "group": "NH(C)(C), which leaves", "length_ang": 1.976, "bond_order": 0.44, "charge": -0.48, "hydrogen_bonds_accepted": 0}, {"atoms": "Si4–F5", "group": "F", "length_ang": 1.674, "bond_order": 0.55, "charge": -0.63, "hydrogen_bonds_accepted": 0, "angle_from_the_leaving_atom": 175}, {"atoms": "Si4–F6", "group": "F", "length_ang": 1.673, "bond_order": 0.53, "charge": -0.63, "hydrogen_bonds_accepted": 0, "angle_from_the_leaving_atom": 91}, {"atoms": "Si4–F7", "group": "F", "length_ang": 1.686, "bond_order": 0.52, "charge": -0.59, "hydrogen_bonds_accepted": 1, "angle_from_the_leaving_atom": 91}, {"atoms": "Si4–O8", "group": "OH₂", "length_ang": 1.869, "bond_order": 0.42, "charge": -0.7, "hydrogen_bonds_accepted": 0, "angle_from_the_leaving_atom": 85}, {"atoms": "Si4–O11", "group": "O(P)", "length_ang": 1.753, "bond_order": 0.52, "charge": -0.98, "hydrogen_bonds_accepted": 0, "angle_from_the_leaving_atom": 84}]}, {"point": "saddle 3", "what": "Between the two ends of its descents, Si4–O11 breaks, H24 moves from O8 to O14 and H30 moves from O14 to O12.", "unstable_mode_per_cm": "53i", "that_mode_mostly_changes": ["Si4–O11"], "free_energy_at_25_C_kJ_per_mol": {"ωB97M-V": -9.0, "PBE0-D3(BJ)": 1.0, "r²SCAN-D4": -11.5, "LC-ωPBE-D3(BJ)": -6.6, "ωB97M-V in C-PCM": -1.8}, "energy_without_thermal_terms_by_ωB97M-V_kJ_per_mol": -84.4, "centre": "Si4", "centre's_charge": 1.98, "centre's_neighbours": [{"atoms": "Si4–N2", "group": "NH(C)(C), which leaves", "length_ang": 1.877, "bond_order": 0.5, "charge": -0.5, "hydrogen_bonds_accepted": 0}, {"atoms": "Si4–F5", "group": "F", "length_ang": 1.665, "bond_order": 0.54, "charge": -0.63, "hydrogen_bonds_accepted": 0, "angle_from_the_leaving_atom": 93}, {"atoms": "Si4–F6", "group": "F", "length_ang": 1.682, "bond_order": 0.54, "charge": -0.63, "hydrogen_bonds_accepted": 0, "angle_from_the_leaving_atom": 91}, {"atoms": "Si4–F7", "group": "F", "length_ang": 1.653, "bond_order": 0.58, "charge": -0.57, "hydrogen_bonds_accepted": 1, "angle_from_the_leaving_atom": 106}, {"atoms": "Si4–O8", "group": "OH", "length_ang": 1.668, "bond_order": 0.71, "charge": -0.86, "hydrogen_bonds_accepted": 1, "angle_from_the_leaving_atom": 109}, {"atoms": "Si4–O11", "group": "O(P)", "length_ang": 2.996, "bond_order": 0.06, "charge": -1.06, "hydrogen_bonds_accepted": 0, "angle_from_the_leaving_atom": 174}], "other_changing_bonds": [{"atoms": "O12–H30", "length_ang": 1.027, "bond_order": 0.65}, {"atoms": "O14–H30", "length_ang": 1.547, "bond_order": 0.18}]}, {"point": "intermediate 3", "what": "an adduct", "molecules": "SiC₂H₈NOF₃ + H₃PO₄ + 3 H₂O", "free_energy_at_25_C_kJ_per_mol": {"ωB97M-V": -53.8, "PBE0-D3(BJ)": -51.8, "r²SCAN-D4": -58.6, "LC-ωPBE-D3(BJ)": -56.3, "ωB97M-V in C-PCM": -49.4}, "energy_without_thermal_terms_by_ωB97M-V_kJ_per_mol": -126.9, "centre": "Si4", "centre's_charge": 2.0, "centre's_neighbours": [{"atoms": "Si4–N2", "group": "NH(C)(C), which leaves", "length_ang": 1.943, "bond_order": 0.46, "charge": -0.49, "hydrogen_bonds_accepted": 0}, {"atoms": "Si4–F5", "group": "F", "length_ang": 1.638, "bond_order": 0.58, "charge": -0.58, "hydrogen_bonds_accepted": 1, "angle_from_the_leaving_atom": 88}, {"atoms": "Si4–F6", "group": "F", "length_ang": 1.672, "bond_order": 0.56, "charge": -0.62, "hydrogen_bonds_accepted": 0, "angle_from_the_leaving_atom": 178}, {"atoms": "Si4–F7", "group": "F", "length_ang": 1.627, "bond_order": 0.61, "charge": -0.59, "hydrogen_bonds_accepted": 0, "angle_from_the_leaving_atom": 88}, {"atoms": "Si4–O8", "group": "OH", "length_ang": 1.66, "bond_order": 0.7, "charge": -0.87, "hydrogen_bonds_accepted": 1, "angle_from_the_leaving_atom": 89}]}, {"point": "held point 1", "what": "No lower saddle was found for this part, in which Si4–N2 breaks. In its place this is the structure relaxed with N2–Si4 held apart, from which DFT falls to the bonded side when it's let go.", "force_left_on_that_bond_eV_per_ang": 0.12, "free_energy_at_25_C_kJ_per_mol": {"ωB97M-V": -6.3, "PBE0-D3(BJ)": -4.8, "r²SCAN-D4": -13.8, "LC-ωPBE-D3(BJ)": -3.5, "ωB97M-V in C-PCM": 1.7}, "energy_without_thermal_terms_by_ωB97M-V_kJ_per_mol": -60.6, "centre": "Si4", "centre's_charge": 2.11, "centre's_neighbours": [{"atoms": "Si4–N2", "group": "NH(C)(C), which leaves", "length_ang": 3.416, "bond_order": 0.04, "charge": -0.52, "hydrogen_bonds_accepted": 0}, {"atoms": "Si4–F5", "group": "F", "length_ang": 1.591, "bond_order": 0.65, "charge": -0.57, "hydrogen_bonds_accepted": 0, "angle_from_the_leaving_atom": 75}, {"atoms": "Si4–F6", "group": "F", "length_ang": 1.587, "bond_order": 0.65, "charge": -0.57, "hydrogen_bonds_accepted": 0, "angle_from_the_leaving_atom": 70}, {"atoms": "Si4–F7", "group": "F", "length_ang": 1.595, "bond_order": 0.64, "charge": -0.58, "hydrogen_bonds_accepted": 0, "angle_from_the_leaving_atom": 174}, {"atoms": "Si4–O8", "group": "OH", "length_ang": 1.582, "bond_order": 0.86, "charge": -0.93, "hydrogen_bonds_accepted": 0, "angle_from_the_leaving_atom": 77}]}, {"point": "the products' complex", "molecules": "SiH₂O₂F₃⁻ + H₃PO₄ + C₂H₈N⁺ + 2 H₂O", "free_energy_at_25_C_kJ_per_mol": {"ωB97M-V": -95.8, "PBE0-D3(BJ)": -93.7, "r²SCAN-D4": -102.2, "LC-ωPBE-D3(BJ)": -99.4, "ωB97M-V in C-PCM": -86.1}, "energy_without_thermal_terms_by_ωB97M-V_kJ_per_mol": -173.3, "centre": "Si4", "centre's_charge": 2.0, "centre's_neighbours": [{"atoms": "Si4–N2", "group": "NH₂(C)(C), which leaves", "length_ang": 4.174, "bond_order": 0, "charge": -0.32, "hydrogen_bonds_accepted": 0}, {"atoms": "Si4–F5", "group": "F", "length_ang": 1.636, "bond_order": 0.6, "charge": -0.6, "hydrogen_bonds_accepted": 0}, {"atoms": "Si4–F6", "group": "F", "length_ang": 1.726, "bond_order": 0.47, "charge": -0.61, "hydrogen_bonds_accepted": 1}, {"atoms": "Si4–F7", "group": "F", "length_ang": 1.7, "bond_order": 0.51, "charge": -0.65, "hydrogen_bonds_accepted": 0}, {"atoms": "Si4–O15", "group": "OH", "length_ang": 1.659, "bond_order": 0.71, "charge": -0.89, "hydrogen_bonds_accepted": 1}, {"atoms": "Si4–O16", "group": "OH", "length_ang": 1.682, "bond_order": 0.67, "charge": -0.86, "hydrogen_bonds_accepted": 1}]}], "barrier": {"at_25_C_kJ_per_mol": {"ωB97M-V": 62.3, "PBE0-D3(BJ)": 58.8, "r²SCAN-D4": 59.2, "LC-ωPBE-D3(BJ)": 66.3, "ωB97M-V in C-PCM": 63.6}, "range_over_the_methods_kJ_per_mol": 7.5, "that_range_as_percent_of_ωB97M-V's_barrier": 12, "by_ωB97M-V_it_runs": "from intermediate 2 to held point 1", "its_parts_by_ωB97M-V_kJ_per_mol": {"energy_in_a_vacuum": 46.2, "the_continuum": 46.7, "zero_point_energy": -20.3, "thermal_enthalpy": 6.4, "minus_T_times_entropy": -16.6}, "the_same_rise_by_the_structures'_B3LYP-D4_kJ_per_mol": 70.4}, "rates": [{"celsius": 25, "barrier_by_ωB97M-V_kJ_per_mol": 62.3, "log10_of_the_rate_per_second_with_1_mol_per_L_of_etchant": {"ωB97M-V": 1.9, "PBE0-D3(BJ)": 2.5, "r²SCAN-D4": 2.4, "LC-ωPBE-D3(BJ)": 1.2, "ωB97M-V in C-PCM": 1.6}}, {"celsius": 80, "barrier_by_ωB97M-V_kJ_per_mol": 60.3, "log10_of_the_rate_per_second_with_1_mol_per_L_of_etchant": {"ωB97M-V": 3.9, "PBE0-D3(BJ)": 4.2, "r²SCAN-D4": 4.2, "LC-ωPBE-D3(BJ)": 3.3, "ωB97M-V in C-PCM": 3.7}}, {"celsius": 160, "barrier_by_ωB97M-V_kJ_per_mol": 58.4, "log10_of_the_rate_per_second_with_1_mol_per_L_of_etchant": {"ωB97M-V": 5.9, "PBE0-D3(BJ)": 6.0, "r²SCAN-D4": 6.0, "LC-ωPBE-D3(BJ)": 5.5, "ωB97M-V in C-PCM": 5.4}}], "net_reaction": {"about": "That bond's reaction with the neutral reagent, between separate molecules in the continuum with no explicit water, each at 1 mol/L but for water, which is pure. Against eight measured equilibria, ωB97M-V's net reactions are 28 kJ/mol (109%) too favourable for the four in which HF replaces a borate's OH, and 6 (47%) off on average for the rest.", "smiles": "CN(C)[Si](F)(F)F + O >> CNC + O[Si](F)(F)F", "free_energy_at_25_C_kJ_per_mol": {"ωB97M-V": -48.0, "PBE0-D3(BJ)": -46.5, "r²SCAN-D4": -52.1, "LC-ωPBE-D3(BJ)": -43.3, "CCSD(T)": -49.2, "ωB97M-V in C-PCM": -43.1}, "energy_without_thermal_terms_by_ωB97M-V_kJ_per_mol": -35.3}, "other_saddles_or_held_points": {"about": "These are the structures' own B3LYP-D4 energies, with no thermal terms, above the reactants' complex. None is on the paths above.", "list": [{"between": ["intermediate 3", "an adduct"], "is_a_saddle": true, "energy_kJ_per_mol": -52.4, "changing_bonds_ang": ["Si–O 2.76"]}, {"between": ["intermediate 1", "an adduct"], "is_a_saddle": true, "energy_kJ_per_mol": -2.2, "changing_bonds_ang": ["N–H 1.50", "O–H 1.19", "O–H 1.22", "O–H 1.08"]}, {"between": ["the products' complex", "an adduct"], "is_a_saddle": true, "energy_kJ_per_mol": 0.4, "changing_bonds_ang": ["N–Si 2.76", "N–H 2.25"]}, {"between": ["intermediate 1", "an adduct"], "is_a_saddle": true, "energy_kJ_per_mol": 5.6, "changing_bonds_ang": ["O–H 1.24", "O–H 1.18"]}, {"between": ["the reactants' complex", "an adduct"], "is_a_saddle": true, "energy_kJ_per_mol": 15.1, "changing_bonds_ang": ["Si–O 2.59"]}, {"between": ["the reactants' complex", "an adduct"], "is_a_saddle": true, "energy_kJ_per_mol": 21.5, "changing_bonds_ang": ["N–H 1.28", "Si–O 2.80", "O–H 1.22"]}]}, "starts_in_the_search": 7684, "doubts": ["Some of these results are doubtful; see the notes after them."], "series": ["SiF₃ bound to N, in which what changes is the group that leaves", "SiF₃–N(CH₃)₂ with each etchant"], "structures_ang": {"the separate cluster": ["C -0.325 1.297 -0.690", "N -0.006 0.086 0.069", "C 1.265 0.148 0.796", "Si -0.873 -1.321 -0.084", "F -0.450 -2.320 -1.263", "F -0.768 -2.225 1.226", "F -2.416 -1.037 -0.366", "H -1.297 1.203 -1.193", "H 0.445 1.496 -1.456", "H -0.371 2.165 -0.011", "H 1.251 0.993 1.505", "H 1.438 -0.775 1.367", "H 2.110 0.291 0.101"], "the reactants' complex": ["C 1.146 -0.751 -2.993", "N 0.626 -1.087 -1.646", "C 1.609 -1.819 -0.818", "Si -1.016 -1.488 -1.559", "F -1.487 -2.510 -2.688", "F -1.397 -2.156 -0.176", "F -1.931 -0.209 -1.779", "O 0.193 -1.580 2.707", "O -0.657 0.537 1.209", "P 0.288 1.639 0.849", "O 0.861 1.427 -0.607", "O 1.497 1.799 1.825", "O -0.320 3.074 0.865", "O -2.627 3.270 -0.233", "O -3.344 0.879 0.836", "O 2.625 -0.405 2.514", "H 1.410 -1.662 -3.555", "H 2.044 -0.125 -2.885", "H 0.398 -0.182 -3.564", "H 2.505 -1.193 -0.696", "H 1.193 -2.023 0.176", "H 1.902 -2.770 -1.293", "H -0.186 -0.866 2.140", "H 1.814 -0.963 2.655", "H 0.080 -2.395 2.196", "H -3.760 0.993 1.704", "H 1.980 0.934 2.097", "H -1.223 3.181 0.382", "H -2.596 3.196 -1.199", "H -3.022 2.417 0.090", "H -2.394 0.685 1.028", "H 0.736 0.492 -0.965", "H 3.053 -0.341 3.382"], "saddle 1": ["C 1.611 -2.287 0.076", "N 1.951 -0.951 -0.502", "C 3.428 -0.782 -0.680", "Si 1.035 -0.511 -1.921", "F -0.327 -1.287 -2.094", "F 0.881 1.055 -2.052", "F 1.886 -0.930 -3.200", "O -0.744 3.825 -0.424", "O -0.534 2.289 1.655", "P -0.143 0.788 1.389", "O 1.387 0.648 1.336", "O -0.773 0.243 0.130", "O -0.614 0.041 2.689", "O -3.111 -0.656 2.758", "O -2.229 1.843 -1.530", "O -2.823 -1.527 0.197", "H 0.534 -2.338 0.275", "H 1.906 -3.095 -0.609", "H 2.157 -2.393 1.023", "H 3.828 -1.553 -1.353", "H 3.642 0.216 -1.086", "H 3.898 -0.873 0.308", "H 0.090 3.951 -0.903", "H -1.281 3.205 -0.983", "H -0.552 2.903 0.842", "H 1.676 -0.117 0.428", "H -1.734 1.203 -0.962", "H -3.155 -1.027 1.838", "H -1.608 -0.169 2.751", "H -2.040 1.572 -2.441", "H -2.030 -0.941 0.114", "H -3.736 0.085 2.769", "H -2.476 -2.431 0.164"], "intermediate 1": ["C 1.839 -1.224 2.289", "N 1.333 -1.020 0.904", "C 2.404 -1.326 -0.085", "Si -0.359 -1.893 0.525", "F -0.979 -1.141 1.835", "F -1.807 -2.665 0.244", "F 0.399 -3.320 0.701", "O -0.057 2.312 -1.939", "O -0.414 0.027 -3.124", "P -1.193 -1.035 -2.270", "O -0.377 -1.068 -0.913", "O -1.269 -2.338 -2.958", "O -2.609 -0.467 -1.921", "O 0.826 1.832 0.561", "O -1.668 1.629 1.698", "O -2.611 1.873 -0.895", "H 1.081 -0.898 3.010", "H 2.065 -2.287 2.443", "H 2.755 -0.634 2.430", "H 2.041 -1.113 -1.096", "H 3.282 -0.701 0.129", "H 2.684 -2.384 -0.006", "H 0.391 3.032 -2.407", "H 0.390 2.212 -1.057", "H -0.243 0.926 -2.684", "H -1.647 0.706 2.007", "H 1.143 -0.005 0.807", "H 1.444 2.428 1.011", "H -0.022 1.891 1.062", "H -2.370 1.801 0.058", "H -2.016 2.150 2.439", "H -2.635 0.468 -1.481", "H -1.800 2.233 -1.318"], "saddle 2": ["C -2.182 -2.042 0.265", "N -1.358 -1.281 -0.720", "C -2.154 -1.014 -1.947", "Si 0.436 -2.030 -0.931", "F 0.361 -1.662 -2.518", "F -0.053 -3.566 -0.800", "F 2.062 -2.342 -1.097", "O -1.196 1.132 1.021", "O 0.690 0.130 2.525", "P 1.649 -0.747 1.638", "O 2.465 -1.649 2.473", "O 0.682 -1.436 0.625", "O 2.548 0.227 0.778", "O 1.210 0.766 -1.334", "O 2.422 3.049 1.462", "O 0.272 3.041 -0.204", "H -2.490 -2.996 -0.180", "H -3.073 -1.450 0.515", "H -1.599 -2.226 1.172", "H -3.123 -0.585 -1.656", "H -1.618 -0.306 -2.588", "H -2.320 -1.952 -2.492", "H -0.800 1.927 0.584", "H -2.014 1.431 1.445", "H -0.069 0.560 2.006", "H -1.198 -0.364 -0.269", "H 0.025 3.903 -0.571", "H 2.116 0.491 -0.110", "H 1.667 0.867 -2.183", "H 2.586 2.088 1.389", "H 2.201 3.192 2.395", "H 0.824 1.649 -1.113", "H 1.030 3.195 0.418"], "intermediate 2": ["C -0.517 0.221 2.186", "N -1.128 -0.753 1.243", "C -1.918 -1.765 1.992", "Si 0.083 -1.441 -0.159", "F 1.017 -1.957 -1.449", "F -0.051 -2.995 0.448", "F 1.430 -1.133 0.807", "O -1.482 -1.804 -1.113", "O 2.197 1.005 -1.773", "P 0.625 1.130 -1.844", "O 0.002 0.195 -0.783", "O 0.174 0.894 -3.242", "O 0.236 2.587 -1.394", "O -1.832 -0.832 -3.427", "O 1.274 3.257 0.901", "O 2.964 1.080 0.762", "H -1.310 0.694 2.781", "H 0.025 0.987 1.622", "H 0.175 -0.305 2.853", "H -1.245 -2.353 2.627", "H -2.659 -1.252 2.621", "H -2.432 -2.430 1.291", "H -1.715 -2.746 -1.151", "H -1.641 -1.398 -2.056", "H 2.592 1.070 -0.852", "H 1.959 2.555 0.989", "H 3.887 0.974 1.037", "H 0.612 2.883 -0.497", "H -1.115 -0.138 -3.454", "H -2.669 -0.346 -3.489", "H 1.764 4.092 0.850", "H -1.805 -0.219 0.690", "H 2.505 0.242 0.983"], "saddle 3": ["C 1.169 -2.520 2.358", "N -0.110 -2.577 1.583", "C -0.134 -3.761 0.671", "Si -0.539 -0.955 0.741", "F 0.604 -1.172 -0.449", "F -1.673 -0.597 1.930", "F 0.448 0.179 1.428", "O -1.742 -1.224 -0.383", "O 0.785 1.872 -1.859", "P -0.718 2.303 -1.599", "O -1.261 1.746 -0.336", "O -1.466 1.898 -2.910", "O -0.771 3.878 -1.672", "O -1.806 -0.648 -3.033", "O 0.718 4.721 0.327", "O 2.038 2.225 0.449", "H 1.322 -3.485 2.858", "H 1.106 -1.720 3.103", "H 1.996 -2.324 1.666", "H 0.003 -4.670 1.271", "H -1.098 -3.798 0.151", "H 0.680 -3.667 -0.056", "H -2.641 -1.075 -0.054", "H -1.729 -0.922 -2.083", "H 1.363 1.967 -1.045", "H 1.270 3.920 0.477", "H 2.994 2.099 0.556", "H -0.232 4.302 -0.926", "H -1.068 -1.082 -3.488", "H -1.609 0.886 -3.004", "H 1.346 5.425 0.100", "H -0.856 -2.728 2.274", "H 1.610 1.505 0.953"], "intermediate 3": ["C -1.003 -1.068 -1.841", "N 0.308 -1.116 -1.138", "C 1.421 -0.979 -2.118", "Si 0.499 -2.622 0.075", "F 1.958 -2.012 0.506", "F 0.714 -3.937 1.084", "F 0.411 -3.603 -1.220", "O -0.834 -2.076 0.900", "O -1.629 0.384 1.560", "P -0.420 1.399 1.650", "O 0.485 1.275 0.468", "O 0.319 1.179 3.013", "O -1.098 2.785 1.855", "O -2.168 3.755 -0.257", "O -0.213 2.680 -1.792", "O 2.297 -0.492 2.942", "H -1.101 -1.948 -2.489", "H -1.052 -0.159 -2.456", "H -1.816 -1.056 -1.108", "H 1.282 -0.054 -2.693", "H 2.378 -0.937 -1.587", "H 1.415 -1.837 -2.802", "H -1.113 -2.635 1.643", "H 2.269 -1.020 2.124", "H -1.367 -0.539 1.283", "H 0.080 2.107 -1.044", "H 1.086 0.508 2.989", "H -1.553 3.196 1.027", "H -2.131 4.724 -0.282", "H -1.513 3.442 -0.936", "H -0.521 2.065 -2.476", "H 0.355 -0.269 -0.541", "H 2.253 -1.141 3.663"], "held point 1": ["C 1.093 -1.736 1.278", "N -0.278 -1.254 1.249", "C -0.965 -1.363 2.524", "Si -1.562 -1.907 -1.849", "F -2.389 -2.840 -0.860", "F -0.044 -2.364 -1.773", "F -2.068 -2.350 -3.295", "O -1.844 -0.363 -1.652", "O 1.371 2.954 -1.753", "P 1.128 1.601 -0.953", "O 1.694 0.520 -1.917", "O 2.089 1.590 0.262", "O -0.315 1.424 -0.594", "O 1.171 1.644 2.605", "O -1.373 2.125 1.850", "O 0.328 -0.048 -4.024", "H 1.108 -2.826 1.450", "H 1.580 -1.540 0.312", "H 1.711 -1.266 2.074", "H -0.433 -0.855 3.358", "H -1.079 -2.424 2.805", "H -1.972 -0.925 2.447", "H -1.227 0.307 -1.217", "H -1.995 1.428 2.110", "H 1.004 3.750 -1.329", "H 1.150 0.324 -2.760", "H 1.694 1.588 1.232", "H -0.291 -0.286 0.934", "H 1.238 0.768 3.018", "H 0.197 1.801 2.475", "H -1.103 1.894 0.931", "H -0.451 0.527 -4.099", "H 0.832 0.104 -4.840"], "the products' complex": ["C 2.940 0.229 -0.571", "N 1.641 0.615 0.032", "C 1.751 1.363 1.308", "Si -2.531 0.770 -0.018", "F -4.120 1.125 -0.168", "F -2.956 -0.902 0.018", "F -2.157 2.429 -0.006", "O 0.358 2.263 -1.971", "O -0.428 -1.370 2.473", "P -0.241 -2.597 1.504", "O -1.673 -2.996 0.958", "O 0.573 -2.064 0.269", "O 0.403 -3.727 2.201", "O -0.499 -1.839 -1.994", "O -1.644 0.491 -1.392", "O -1.889 0.585 1.526", "H 3.485 -0.411 0.135", "H 2.744 -0.319 -1.501", "H 3.519 1.137 -0.782", "H 2.328 2.279 1.134", "H 0.742 1.612 1.656", "H 2.258 0.731 2.048", "H 0.241 3.206 -1.775", "H 1.117 1.190 -0.658", "H -1.169 -2.515 -2.179", "H -2.194 -2.243 0.572", "H 1.092 -0.250 0.188", "H 0.770 2.232 -2.848", "H 0.112 -2.052 -0.667", "H -1.039 1.217 -1.671", "H -1.003 -0.992 -1.836", "H -0.983 -0.608 2.109", "H -1.549 1.410 1.904"]}, "notes_on_the_results": {"doubts": ["The highest point of the climb is held point 1, and no saddle, so the barrier is only a rough one."]}, "run_times": ["search by a learned potential (OrbMol-v2) plus a model of solvation (33 atoms): 1,199 s on 32 vCPUs (AMD EPYC).", "convergence of saddles, with the descents to their ends, by B3LYP-D4 in C-PCM water, in PySCF, 10 runs (33 atoms): 907 to 3,003 s each on 16 vCPUs (AMD EPYC, Intel Xeon).", "relaxation of the lowest candidates by B3LYP-D4 in C-PCM water, in PySCF, 5 runs (33 atoms): 730 to 1,055 s each on 16 vCPUs (AMD EPYC, Intel Xeon).", "vibrations by B3LYP-D4 in C-PCM water, in PySCF, 9 runs (33 atoms): 872 to 1,846 s each on 32 vCPUs (AMD EPYC, Intel Xeon).", "def2-TZVPD single points in PySCF, in four functionals in SMD water, and in ωB97M-V also in C-PCM and a vacuum, 15 runs (33 atoms): 1,093 to 1,563 s each on 8 vCPUs (AMD EPYC, Intel Xeon).", "search by a learned potential (OrbMol-v2) plus a model of solvation, 2 runs (13 to 20 atoms): 23 to 636 s each on 16 vCPUs (AMD EPYC, Intel Xeon).", "relaxation of the lowest candidates by B3LYP-D4 in C-PCM water, in PySCF, 4 runs (3 to 13 atoms): 16 to 41 s each on 4 vCPUs (AMD EPYC, Intel Xeon).", "vibrations by B3LYP-D4 in C-PCM water, in PySCF, 4 runs (3 to 13 atoms): 7 to 306 s each on 4 vCPUs (AMD EPYC).", "relaxation of the lowest candidates by B3LYP-D4 in C-PCM water, in PySCF (20 atoms): 182 s on 8 vCPUs (AMD EPYC).", "vibrations by B3LYP-D4 in C-PCM water, in PySCF (20 atoms): 343 s on 16 vCPUs (AMD EPYC).", "search by a learned potential (OrbMol-v2) plus a model of solvation, 3 runs (3 to 10 atoms): 10 to 93 s each on 4 vCPUs (AMD EPYC).", "def2-TZVPD single points in PySCF, in four functionals in SMD water, and in ωB97M-V also in C-PCM and a vacuum, 5 runs (3 to 20 atoms): 18 to 464 s each on 4 vCPUs (AMD EPYC, Intel Xeon)."]}